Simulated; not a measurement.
{"formula": "Rb3SrMn2F9", "space_group": "P-3m1", "property": "relaxed structure and formation energy", "method": {"name": "r²SCAN+U (U = 1.7 eV on Mn)", "program": "dft", "known_error": "On oxides and halides with a U in our tests, it missed measured formation enthalpies by 0.03 eV per atom and volumes by 1% on average. Its competing phases and elements may have used any of our builds. Put on one zero, their energies agreed within 0.13 meV per atom in nine of ten, but about one magnetic run in fifty ended in another state."}, "notes": ["A learned potential took the relaxation's first steps, and DFT finished it. No distortion of lower symmetry was looked for, except any that an order of spins or orbitals brings, so the crystal may be unstable against one.", "The hull is built from a list of measured and predicted phases of these elements, in the same method. Most of those were relaxed by a learned potential and then loosely by DFT, which in a few left the potential's cell as it was.", "The energies of the metals with a U, and of O₂, F₂ and Cl₂, each have a shift that is fitted to measured formation enthalpies.", "In our tests on fluorides of Cr and Co, the method favoured the metal's higher valence by about 0.2 eV per metal atom, which bears on the energy above the hull.", "A label such as Rb1 counts that element's sites, in the structure's order.", "The formation energy is relative to bcc Rb, fcc Sr (ferromagnetic in r²SCAN, unlike the real metal; the moments lower that metal by about 8 meV per Sr atom), Mn's fitted energy and F₂'s fitted energy.", "Our list of phases has no other structure of this formula, so none was compared.", "In our tests on five chlorides and bromides, the gap in r²SCAN with a U was up to 1.5 eV too narrow. We have tested no fluoride, whose gap may be several eV too narrow.", "r²SCAN+U can choose the wrong magnetic order, or give one to a crystal that really has none."], "structure": {"cell": {"a": 6.187, "c": 7.684}, "sites": [["Rb", "1a", 0, 0, 0], ["Rb", "2d", "1/3", "2/3", 0.3169], ["Sr", "1b", 0, 0, 0.5], ["Mn", "2d", "1/3", "2/3", 0.8453], ["F", "3e", 0.5, 0, 0], ["F", "6i", 0.1752, 0.8248, 0.6849]], "relaxed_in": "r²SCAN+U (U = 1.7 eV on Mn)", "before_relaxation": {"source": "a calculated one from the Alexandria database", "space_group": "P-3m1", "cell": {"a": 6.28, "c": 7.795}, "sites": [["Rb", "1a", 0, 0, 0], ["Rb", "2d", "1/3", "2/3", 0.3159], ["Sr", "1b", 0, 0, 0.5], ["Mn", "2d", "1/3", "2/3", 0.844], ["F", "3e", 0.5, 0, 0], ["F", "6i", 0.1749, 0.8251, 0.6842]]}}, "values": {"formation_energy_eV_per_atom": -3.237, "energy_above_hull_meV_per_atom": 32, "band_gap_eV": 4.15, "gap_is_direct": false, "least_direct_gap_eV": 4.16, "density_g_per_cm3": 4.07, "volume_Å3_per_atom": 16.98, "magnetic_order": "antiferromagnetic", "kind_of_order_is_decided_in_this_method": true, "net_moment_μB_per_formula_unit": 0.0, "dimensions_of_bonding": 3, "is_polar": false, "nearest_neighbours_Å": {"Mn–F": 2.1, "Sr–F": 2.35, "Rb–F": 3.02}, "neighbours": {"Rb1": "12 F (6 at 3.06 and 6 at 3.09 Å) [RbF₁₂ cuboctahedron]", "Rb2": "12 F (3 at 3.02, 6 at 3.09 and 3 at 3.30 Å) [RbF₁₂ cuboctahedron]", "Sr": "6 F at 2.35 Å [SrF₆ octahedron]", "Mn": "6 F (3 at 2.10 and 3 at 2.15 Å) [MnF₆ octahedron]", "F1": "2 Mn at 2.15 Å (180° apart) and 4 Rb (2 at 3.02 and 2 at 3.09 Å)", "F2": "1 Mn at 2.10 Å, 1 Sr at 2.35 Å and 4 Rb (1 at 3.06, 2 at 3.09 and 1 at 3.30 Å)"}, "shortest_distances_of_other_pairs_Å": {"Rb–Mn": 3.62, "Rb–Sr": 3.84}, "lowest_mixture_of_other_formulas": [{"formula": "Rb3Mn2F7", "space_group": "I4/mmm", "share_of_atoms": 0.8, "formation_energy_eV_per_atom": -3.022, "structure_is_by_analogy": true}, {"formula": "SrF2", "space_group": "Fm-3m", "share_of_atoms": 0.2, "formation_energy_eV_per_atom": -4.254, "structure_is_from": "the Materials Project"}], "energy_above_that_mixture_meV_per_atom": 32}, "notes_on_the_results": {"notes": ["Through its 6 F, Sr shares corners with 6 Mn. Through its 6 F, Mn shares corners with 3 Sr and 3 Mn (Mn–F–Mn 180°). That count leaves out Rb.", "Occupations of the d shells' natural orbitals, out of 1 for each spin, with U = 1.7 eV on Mn: Mn, majority 1.00 × 3, 0.99 × 2 and minority 0.07 × 2, 0.03 × 2, 0.02.", "The band gap is indirect, from M to Γ. The least direct gap lies at Γ."]}, "run_times": {"relaxation_and_ground_state": ["The learned potential PET-OMat, first guess at the structure, which DFT may not use (15 atoms): 7 s on 4 vCPUs (AMD EPYC).", "r²SCAN+U single point, 8 runs (spin-polarised): from 14 s (15 atoms, 36 k-points, light settings) to 55 s (15 atoms, 144 k-points) on 4 vCPUs (Intel Xeon), summing to 3.3 min.", "r²SCAN+U single point, 4 runs (30 atoms, spin-polarised, light settings): from 10 s (18 k-points) to 16 s (32 k-points) on 16 vCPUs (Intel Xeon), summing to 56 s.", "r²SCAN+U relaxation (15 atoms, 36 k-points, spin-polarised, 5 steps): 11 s on 16 vCPUs (Intel Xeon).", "r²SCAN+U single point with band energies, 2 runs (15 atoms, 144 k-points, spin-polarised): 20 s (bands at 38 k-points) and 21 s (bands at 13 k-points) on 16 vCPUs (Intel Xeon).", "Together these used 43 vCPU-minutes."]}}